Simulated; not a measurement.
{"formula": "Rb2LiCaCl5", "space_group": "Cmc2_1", "property": "effective masses", "method": {"name": "r²SCAN+rVV10 without spin–orbit coupling or phonons, as the bare bands' conductivity masses, averaged over each edge's carriers at 300 K", "program": "The DFT code and BoltzTraP2 26.3.1", "known_error": "We have no test on bands as narrow as its holes', whose masses depend strongly on the functional, and whose real carriers often hop as small polarons, while in our tests the electrons' masses of 12 semiconductors were 8% off HSE06's."}, "notes": ["A carrier's mass is the harmonic mean over directions.", "The distance to the next band is the least at one k-point, among the states within 0.1 eV of the edge.", "Values are capped at 50 mₑ. A heavier mass is only rough, and the interpolation's noise can make it far too light.", "Coordinates of k are in the reciprocal axes of the conventional cell.", "The remaining notes are on the crystal's structure and ground state.", "The gap of a halide in r²SCAN+rVV10 is typically 25 to 35% too narrow, by our tests."], "caution": "Some of these results are doubtful; see the notes after them.", "values": {"electron_mass_mₑ": 1.1, "electron_masses_by_direction_mₑ": {"along a": 0.55, "along c": 1.1, "along b": 17}, "electron_density_of_states_mass_mₑ": 1.6, "effective_density_of_conduction_states_at_300_K_per_cm3": 5.3e+19, "conduction_bottom_at": "zone-boundary point k = (0, 1, 0)", "distance_to_the_next_conduction_band_eV": 0.05, "hole_mass_mₑ": 6.1, "hole_masses_by_direction_mₑ": {"along a": 2.2, "along c": 30, "along b": "over 50"}, "hole_density_of_states_mass_mₑ": 7.6, "effective_density_of_valence_states_at_300_K_per_cm3": 5.3e+20, "valence_top_at": "Γ", "distance_to_the_next_valence_band_eV": 0.0}, "structure": {"cell": {"a": 4.177, "b": 18.342, "c": 13.104}, "sites": [["Rb", "4a", 0, 0.1065, 0], ["Rb", "4a", 0, 0.1286, 0.3689], ["Li", "4a", 0, 0.4481, 0.2405], ["Ca", "4a", 0, 0.2049, 0.6654], ["Cl", "4a", 0, 0.0559, 0.652], ["Cl", "4a", 0, 0.288, 0.0281], ["Cl", "4a", 0, 0.3138, 0.3031], ["Cl", "4a", 0, 0.3494, 0.6811], ["Cl", "4a", 0, 0.5011, 0.3966]], "relaxed_in": "r²SCAN+rVV10", "starting_structure": "a calculated one from the Alexandria database"}, "ground_state": {"method": "r²SCAN+rVV10", "program": "dft", "energy_above_hull_meV_per_atom": 16, "magnetic_order": "none"}, "notes_on_the_results": {"notes": ["The valence band comes within 0.02 eV of its top at the zone-boundary point k = (0, 1, 0) too.", "Holes, whose edge lies at Γ: 2.21 mₑ along a, 29.7 along c and over 580 along b, with a harmonic mean of 6.15. Their band comes within 0.02 eV of that edge at the zone-boundary point k = (0, 1, 0), where the gap counts as direct. Their density-of-states mass, with all bands and valleys, is 7.64 mₑ. At the edge's own wavevector, the next band lies 0.05 eV lower. Among the states within 0.1 eV of the edge, that vertical distance falls to zero.", "HSE06 puts the conduction bottom at Γ, so the electrons' masses may differ from these."]}, "run_times": {"this_property": ["r²SCAN+rVV10 single point with band energies, 6 runs (18 atoms, 20 k-points): from 12 s (bands at 28 k-points) to 1.8 min (bands at 320 k-points) on 16 vCPUs, summing to 3.9 min.", "BoltzTraP2, band interpolation and Boltzmann transport (18 atoms, 11 bands, 322 irreducible k-points): 14 s on 4 vCPUs (AMD EPYC).", "Together these used 63 vCPU-minutes."]}}